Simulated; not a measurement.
{"formula": "MgAl2O4", "space_group": "Pnma", "property": "quasiparticle band gap", "method": {"name": "G₀W₀ from r²SCAN, without phonons or spin–orbit coupling", "program": "dft", "known_error": "In our tests on 11 crystals to which it gave over 7 eV, G₀W₀ from r²SCAN missed the measured band gap by 0.45 eV on average and by up to 0.9, and was too wide in all five oxides and too narrow in three of four fluorides."}, "notes": ["Excitons absorb light below this gap: by some tens of meV in a covalent semiconductor, by up to several tenths of an eV in an oxide, and by 1 to 4 eV where molecular ions or separate groups, such as NO₂⁻ or VO₄³⁻, hold them.", "The DFT code gives the quasiparticle levels, and our own scripts extrapolate them in plane waves and k-points and interpolate them onto a denser mesh of k-points.", "Coordinates of k are in the reciprocal axes of the conventional cell.", "The remaining notes are on the crystal's structure and ground state.", "The measured crystal that matches it was made under high pressure, and may be only metastable at normal pressure.", "A real form can lie above another if it is made at high pressure or temperature. DFT can also misrank two forms, as r²SCAN puts rutile above anatase, and hcp Co above bcc."], "caution": "Some of these results are doubtful; see the notes after them.", "structure": {"cell": {"a": 8.661, "b": 2.784, "c": 9.932}, "sites": [["Mg", "4c", 0.2451, 0.25, 0.1524], ["Al", "4c", 0.0585, 0.25, 0.3834], ["Al", "4c", 0.0868, 0.25, 0.8967], ["O", "4c", 0.0883, 0.25, 0.5706], ["O", "4c", 0.2992, 0.25, 0.8315], ["O", "4c", 0.3799, 0.25, 0.5292], ["O", "4c", 0.4638, 0.25, 0.2838]], "relaxed_in": "r²SCAN", "starting_structure": "a measured one from the Crystallography Open Database"}, "values": {"band_gap_eV": 8.73, "gap_type": "direct, or nearly so", "valence_top_at": "Γ", "conduction_bottom_at": "Γ", "least_direct_gap_eV": 8.73, "numerical_error_eV": 0.09, "quasiparticle_weight_at_valence_top": 0.82, "quasiparticle_weight_at_conduction_bottom": 0.86, "gap_between_the_same_states_in_r²SCAN_eV": 6.24, "gap_between_the_same_states_with_bare_exchange_eV": 16.1}, "ground_state": {"method": "r²SCAN", "program": "dft", "energy_above_hull_meV_per_atom": 90, "band_gap_eV": 6.24, "magnetic_order": "none"}, "notes_on_the_results": {"notes": ["Other k-points, in another valley or along a flat band, lie so near an edge in energy that whether the gap is direct is too close to tell. Taken at face value, the valence band is 0.04 eV lower at a point near k = (0, 0.17, 0.5) than at Γ.", "On 24 k-points, with the screening and the empty bands cut off at 100 eV, G₀W₀'s gap is an unconverged 8.16 eV. Extrapolating the mesh, from 12 and 24 points, changes that by −0.01 eV. Extrapolating the basis, by runs with harder PAW files and cutoffs of up to 260 eV on a coarser mesh, and by a remainder that is fitted to higher cutoffs in small cells, changes it by +0.58 eV. The numerical error is about ±0.09 eV, mostly from the basis.", "The remaining notes are on the crystal's structure and ground state.", "The crystal lies 90 meV per atom above another structure of this formula, a measured one (COD 9005807) in space group Fd-3m."]}, "run_times": {"this_property": ["G₀W₀@r²SCAN quasiparticle energies with their ground state, 4 runs (28 atoms): from 11 s (3 k-points, 624 bands, 100 eV screening cutoff) to 42 s (12 k-points, 624 bands, 100 eV screening cutoff) on 4 vCPUs (AMD EPYC), summing to 1.9 min.", "G₀W₀@r²SCAN quasiparticle energies with their ground state, 2 runs (28 atoms): 26 s (24 k-points, 624 bands, 100 eV screening cutoff) and 42 s (3 k-points, 2,392 bands, 260 eV screening cutoff) on 16 vCPUs (AMD EPYC).", "r²SCAN single point with band energies (28 atoms, 40 k-points, bands at 9 k-points): 11 s on 4 vCPUs (AMD EPYC).", "Together these used 27 vCPU-minutes."]}}